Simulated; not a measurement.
{"series": "Core levels after a step on hydroxylated hexagonal La₂O₃(0001), with 10.0 OH per nm²: AlMe₂(OiPr) monomer loses one Me after another, the first as it arrives from the gas", "what_changes": "the number of ligands already lost", "about": "These values are gathered from the members' own records, and the series may have further members that aren't given here. A pair of members is compared in the methods that have both. The methods disagree on it if two put it in opposite orders, each by more than any stated margin, and it's otherwise too close to tell if one is within that margin. Signs are counted likewise. A percentage is null where the mean size is within the margin. Agreement between methods doesn't show that they're right.", "quantities": [{"quantity": "Al 2p3/2 binding energy from the clean face's vacuum level, in eV", "methods_and_checks": ["Plane-wave PAW DFT in VASP 6.6.1, as the difference of total energies with and without a core hole, corrected on a surface for the hole's periodic images. Each functional takes the same structure, which r²SCAN+rVV10 in our DFT code relaxed, mostly from a learned potential's proposal. Each element's binding energies are tied to one measured line, so the functionals' agreement on their size shows little, and it's their changes between members that test them. The runs have a frozen core, and on our test molecules r²SCAN's 2p shifts of Al, Si, P and S were on average 6 to 7% larger than all-electron PySCF's, by up to 0.6 eV, and some metals' were off by as large a share or more. A small shift whose initial- and final-state parts nearly cancel can be off by a larger one. A member with unlike atoms of an element gives the sort that its note names. Unless the quantity names an element, that atom can be of another element from one member to the next, as the one that binds comes first. Outside metals each face has its own zero, its vacuum level, so a change of binding energy between faces includes that of their potentials, and spectra wouldn't show it as it stands. Members can differ in their site and coverage, and their own records have the known errors."], "members": [{"member": "0", "note": "2p3/2 of Al in C4H10AlO, bonded to O and C, and to 2 O of the surface; its own record has a doubt; its sort is unchecked against measurements. Its energy was slow to settle, as La₂O₃'s is without a hole too.", "r²SCAN": 76.8, "HSE06": 76.75, "PBEsol": 76.67}, {"member": "1", "note": "2p3/2 of Al in C3H7AlO, bonded to O, and to 3 O of the surface; its own record has a doubt; its sort is unchecked against measurements. Its energy was slow to settle, as La₂O₃'s is without a hole too.", "r²SCAN": 76.61, "HSE06": 76.54, "PBEsol": 76.46}], "agreement": {"margin": 0.1, "all methods": {"on_each_member's_sign": {"agree": 2, "disagree": 0}, "on_each_pair's_order": {"agree": 1, "disagree": 0}}, "HSE06 against r²SCAN": {"on_each_member's_sign": {"agree": 2, "disagree": 0}, "on_each_pair's_order": {"agree": 1, "disagree": 0}, "mean_difference": -0.06, "mean_absolute_difference_as_percent_of_the_mean_size": 0.1, "mean_absolute_difference_in_changes_between_members_as_percent_of_their_mean_size": 10.5}, "PBEsol against r²SCAN": {"on_each_member's_sign": {"agree": 2, "disagree": 0}, "on_each_pair's_order": {"agree": 1, "disagree": 0}, "mean_difference": -0.14, "mean_absolute_difference_as_percent_of_the_mean_size": 0.2, "mean_absolute_difference_in_changes_between_members_as_percent_of_their_mean_size": 10.5}}}, {"quantity": "O 1s binding energy from the clean face's vacuum level, in eV", "methods_and_checks": ["Plane-wave PAW DFT in VASP 6.6.1, as the difference of total energies with and without a core hole, corrected on a surface for the hole's periodic images. Each functional takes the same structure, which r²SCAN+rVV10 in our DFT code relaxed, mostly from a learned potential's proposal. Each element's binding energies are tied to one measured line, so the functionals' agreement on their size shows little, and it's their changes between members that test them. The runs have a frozen core, and on our test molecules r²SCAN's 2p shifts of Al, Si, P and S were on average 6 to 7% larger than all-electron PySCF's, by up to 0.6 eV, and some metals' were off by as large a share or more. A small shift whose initial- and final-state parts nearly cancel can be off by a larger one. A member with unlike atoms of an element gives the sort that its note names. Unless the quantity names an element, that atom can be of another element from one member to the next, as the one that binds comes first. Outside metals each face has its own zero, its vacuum level, so a change of binding energy between faces includes that of their potentials, and spectra wouldn't show it as it stands. Members can differ in their site and coverage, and their own records have the known errors."], "members": [{"member": "0", "note": "1s of O in C4H10AlO, bonded to C and Al, and to La of the surface; its own record has a doubt; its sort is unchecked against measurements. Its energy was slow to settle, as La₂O₃'s is without a hole too.", "r²SCAN": 535.03, "HSE06": 535.0, "PBEsol": 535.12}, {"member": "1", "note": "1s of O in C3H7AlO, bonded to C and Al; its own record has a doubt; its sort is unchecked against measurements. Its energy was slow to settle, as La₂O₃'s is without a hole too.", "r²SCAN": 534.98, "HSE06": 534.95, "PBEsol": 535.05}], "agreement": {"margin": 0.1, "all methods": {"on_each_member's_sign": {"agree": 2, "disagree": 0}, "on_each_pair's_order": {"agree": 0, "disagree": 0, "too_close_to_tell": 1}}, "HSE06 against r²SCAN": {"on_each_member's_sign": {"agree": 2, "disagree": 0}, "on_each_pair's_order": {"agree": 0, "disagree": 0, "too_close_to_tell": 1}, "mean_difference": -0.03, "mean_absolute_difference_as_percent_of_the_mean_size": 0.0, "mean_absolute_difference_in_changes_between_members_as_percent_of_their_mean_size": null}, "PBEsol against r²SCAN": {"on_each_member's_sign": {"agree": 2, "disagree": 0}, "on_each_pair's_order": {"agree": 0, "disagree": 0, "too_close_to_tell": 1}, "mean_difference": 0.08, "mean_absolute_difference_as_percent_of_the_mean_size": 0.0, "mean_absolute_difference_in_changes_between_members_as_percent_of_their_mean_size": null}}}, {"quantity": "C 1s binding energy from the clean face's vacuum level, in eV", "methods_and_checks": ["Plane-wave PAW DFT in VASP 6.6.1, as the difference of total energies with and without a core hole, corrected on a surface for the hole's periodic images. Each functional takes the same structure, which r²SCAN+rVV10 in our DFT code relaxed, mostly from a learned potential's proposal. Each element's binding energies are tied to one measured line, so the functionals' agreement on their size shows little, and it's their changes between members that test them. The runs have a frozen core, and on our test molecules r²SCAN's 2p shifts of Al, Si, P and S were on average 6 to 7% larger than all-electron PySCF's, by up to 0.6 eV, and some metals' were off by as large a share or more. A small shift whose initial- and final-state parts nearly cancel can be off by a larger one. A member with unlike atoms of an element gives the sort that its note names. Unless the quantity names an element, that atom can be of another element from one member to the next, as the one that binds comes first. Outside metals each face has its own zero, its vacuum level, so a change of binding energy between faces includes that of their potentials, and spectra wouldn't show it as it stands. Members can differ in their site and coverage, and their own records have the known errors."], "members": [{"member": "0", "note": "1s of C in C4H10AlO, bonded to H, O and 2 C; its own record has a doubt; its sort is unchecked against measurements. Its energy was slow to settle, as La₂O₃'s is without a hole too.", "r²SCAN": 290.37, "HSE06": 290.43, "PBEsol": 290.36}, {"member": "1", "note": "1s of C in C3H7AlO, bonded to H, O and 2 C; its own record has a doubt; its sort is unchecked against measurements. Its energy was slow to settle, as La₂O₃'s is without a hole too.", "r²SCAN": 290.56, "HSE06": 290.61, "PBEsol": 290.54}], "agreement": {"margin": 0.1, "all methods": {"on_each_member's_sign": {"agree": 2, "disagree": 0}, "on_each_pair's_order": {"agree": 1, "disagree": 0}}, "HSE06 against r²SCAN": {"on_each_member's_sign": {"agree": 2, "disagree": 0}, "on_each_pair's_order": {"agree": 1, "disagree": 0}, "mean_difference": 0.055, "mean_absolute_difference_as_percent_of_the_mean_size": 0.0, "mean_absolute_difference_in_changes_between_members_as_percent_of_their_mean_size": 5.3}, "PBEsol against r²SCAN": {"on_each_member's_sign": {"agree": 2, "disagree": 0}, "on_each_pair's_order": {"agree": 1, "disagree": 0}, "mean_difference": -0.015, "mean_absolute_difference_as_percent_of_the_mean_size": 0.0, "mean_absolute_difference_in_changes_between_members_as_percent_of_their_mean_size": 5.3}}}, {"quantity": "shift from the substrate's own line, of a surface atom that the species has changed, in eV", "methods_and_checks": ["Plane-wave PAW DFT in VASP 6.6.1, as the difference of total energies with and without a core hole, corrected on a surface for the hole's periodic images. Each functional takes the same structure, which r²SCAN+rVV10 in our DFT code relaxed, mostly from a learned potential's proposal. Each element's binding energies are tied to one measured line, so the functionals' agreement on their size shows little, and it's their changes between members that test them. The runs have a frozen core, and on our test molecules r²SCAN's 2p shifts of Al, Si, P and S were on average 6 to 7% larger than all-electron PySCF's, by up to 0.6 eV, and some metals' were off by as large a share or more. A small shift whose initial- and final-state parts nearly cancel can be off by a larger one. A member with unlike atoms of an element gives the sort that its note names. Unless the quantity names an element, that atom can be of another element from one member to the next, as the one that binds comes first. Outside metals each face has its own zero, its vacuum level, so a change of binding energy between faces includes that of their potentials, and spectra wouldn't show it as it stands. Members can differ in their site and coverage, and their own records have the known errors."], "members": [{"member": "0", "note": "1s of surface O bonded to 3 La, and to Al of the species; its own record has a doubt; its sort is unchecked against measurements. Its energy was slow to settle, as La₂O₃'s is without a hole too.", "r²SCAN": 0.74, "HSE06": 0.78, "PBEsol": 0.64}, {"member": "1", "note": "1s of surface O bonded to 3 La, and to Al of the species; its own record has a doubt; its sort is unchecked against measurements. Its energy was slow to settle, as La₂O₃'s is without a hole too.", "r²SCAN": 0.63, "HSE06": 0.65, "PBEsol": 0.54}], "agreement": {"margin": 0.1, "all methods": {"on_each_member's_sign": {"agree": 2, "disagree": 0}, "on_each_pair's_order": {"agree": 0, "disagree": 0, "too_close_to_tell": 1}}, "HSE06 against r²SCAN": {"on_each_member's_sign": {"agree": 2, "disagree": 0}, "on_each_pair's_order": {"agree": 1, "disagree": 0}, "mean_difference": 0.03, "mean_absolute_difference_as_percent_of_the_mean_size": 4.4, "mean_absolute_difference_in_changes_between_members_as_percent_of_their_mean_size": 18.2}, "PBEsol against r²SCAN": {"on_each_member's_sign": {"agree": 2, "disagree": 0}, "on_each_pair's_order": {"agree": 0, "disagree": 0, "too_close_to_tell": 1}, "mean_difference": -0.095, "mean_absolute_difference_as_percent_of_the_mean_size": 13.9, "mean_absolute_difference_in_changes_between_members_as_percent_of_their_mean_size": 9.1}}}]}